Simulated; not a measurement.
{"material": "amorphous Zn₅₆Ga₂₉Zr₁₅ oxide", "nominal_atomic_percent": {"Ga": 12.64, "O": 56.43, "Zn": 24.4, "Zr": 6.54}, "how_its_cells_were_made": "The learned potential PET-MAD-S 1.6 cooled 6 melts of about 101 atoms (starting temperature 2900 to 3400 K) at 65 to 74 K/ps, with its pressure corrected to DFT's, to 45% of their starting temperature, and then to 300 K in a few ps. VASP, in r²SCAN+rVV10 without spin, then relaxed each glass's atoms and volume at 0 K. Springs kept the hot anions from pairing. So fast a quench leaves more disorder than a real glass has, and the composition may really crystallise or unmix.", "cell": "Number 6 of 6. One cell's values scatter about the glass's.", "atoms_in_the_cell": {"Ga": 12, "O": 56, "Zn": 24, "Zr": 7}, "structure": {"method": "A learned potential's quench, last relaxed in r²SCAN+rVV10 by our DFT code.", "cubic_cell_side_angstrom": 10.686, "positions_angstrom": {"Ga": [[10.41, 7.24, 10.25], [5.92, 2.72, 9.97], [6.46, 3.42, 7.0], [0.89, 10.36, 3.85], [7.93, 4.54, 0.93], [0.71, 9.65, 8.54], [9.23, 9.58, 5.04], [4.05, 1.5, 7.74], [2.68, 3.33, 10.02], [4.88, 6.47, 7.53], [6.42, 7.91, 9.55], [1.63, 5.58, 4.68]], "O": [[1.68, 4.75, 10.61], [2.65, 7.11, 4.82], [0.81, 5.83, 3.01], [8.93, 8.41, 3.62], [2.11, 8.78, 7.77], [9.79, 0.52, 4.42], [0.33, 8.99, 5.19], [10.24, 8.14, 8.63], [4.75, 9.51, 3.86], [2.74, 2.82, 8.28], [1.91, 2.0, 0.36], [9.48, 8.24, 0.79], [4.41, 3.62, 10.56], [8.22, 3.93, 7.38], [2.12, 0.77, 4.61], [0.95, 10.28, 10.23], [5.13, 4.67, 7.35], [3.09, 3.76, 2.61], [7.26, 3.95, 10.02], [7.97, 9.19, 6.33], [7.72, 1.4, 6.54], [2.41, 4.07, 5.32], [7.0, 6.82, 8.13], [6.34, 7.02, 3.18], [8.04, 5.88, 5.32], [7.12, 9.61, 9.11], [8.48, 5.75, 2.29], [1.15, 8.9, 2.64], [3.79, 9.99, 1.3], [9.45, 5.68, 10.07], [4.89, 5.27, 4.26], [10.54, 3.12, 6.25], [1.53, 7.47, 0.02], [6.76, 6.87, 0.32], [0.27, 6.14, 5.79], [5.79, 2.14, 8.23], [5.98, 1.34, 0.53], [10.1, 0.08, 7.77], [4.63, 7.74, 9.01], [9.11, 0.64, 0.74], [3.68, 6.82, 2.06], [8.39, 3.39, 3.7], [4.01, 2.09, 5.98], [6.24, 3.35, 5.13], [9.43, 3.42, 1.23], [10.17, 2.64, 9.2], [4.72, 1.76, 3.18], [3.6, 0.31, 9.03], [0.3, 2.93, 3.4], [6.76, 9.4, 1.4], [0.47, 0.68, 2.23], [5.31, 7.48, 6.03], [4.79, 10.45, 6.77], [7.41, 0.81, 3.08], [2.97, 6.18, 7.61], [6.24, 4.4, 1.91]], "Zn": [[3.07, 4.32, 7.19], [0.08, 7.59, 3.62], [1.73, 2.35, 2.26], [4.77, 3.08, 1.69], [10.55, 4.11, 10.37], [2.65, 8.41, 1.48], [2.5, 7.03, 9.19], [8.77, 9.24, 8.15], [5.33, 6.13, 1.41], [6.64, 10.58, 7.05], [3.92, 0.2, 5.06], [1.16, 2.39, 5.08], [3.96, 9.35, 8.12], [0.02, 1.33, 10.46], [10.64, 9.74, 1.19], [2.29, 5.42, 1.67], [1.4, 7.71, 6.34], [2.8, 0.28, 0.03], [7.28, 7.37, 6.2], [7.44, 0.04, 0.06], [7.39, 1.83, 4.67], [10.0, 4.53, 2.89], [9.54, 4.86, 6.07], [8.0, 5.3, 8.79]], "Zr": [[7.0, 5.0, 3.88], [9.28, 1.66, 2.6], [5.45, 0.02, 2.28], [4.19, 3.37, 4.44], [7.88, 7.82, 2.0], [4.53, 7.43, 4.16], [9.48, 2.05, 7.44]]}}, "density": {"method": "The volume that VASP's r²SCAN+rVV10 gave after the learned potential's quench.", "known_error": "It was 4% from the measured density (root mean square) in 45 oxide glasses and dense films.", "g_per_cm3": 5.36}, "thermal_conductivity": {"method": "Calculated by the harmonic theory of Allen and Feldman, in r²SCAN+rVV10 without spin, by our plane-wave PAW DFT code. That relaxed the cell's atoms again at its volume, to 0.003 eV/Å, and found its force constants by perturbation theory, at 500 eV and Γ. They were interpolated to 4×4×4 wavevectors, with the long-ranged forces of the Born charges. A mode's diffusivity sums its couplings to the others by the heat flux, and we gave that sum's delta function a Gaussian's standard deviation of 1 meV, which is four spacings of the lower half of the modes. The modes have Bose–Einstein statistics, and the structure is frozen at every temperature. Anharmonicity, the long free paths of sound waves, any electrons' heat and a film's interfaces are left out.", "known_error": "It usually reads low, and it failed its check on films. For about 55 bulk oxide glasses at room temperature, it gave a median 0.8 of the measured value, and 0.65 to 1.1 for eight in ten. About a quarter of those were measured as diffusivities, which we multiplied by our own heat capacities. For 19 oxide and nitride films the median was 0.8 too, but that range was 0.5 to 1.6, and it predicted the changes between one laboratory's films no better than assuming none. In–Zn and In–Ga–Zn oxides read 0.45 to 0.75, and no oxide of Hf or Zr could be checked. Other temperatures are nearly unchecked, and the cold values can be much lower still, as Si₃N₄'s was at 100 K.", "at_300_k_w_per_m_k": 0.845, "along_x_y_and_z_at_300_k_w_per_m_k": [0.826, 0.919, 0.791], "by_temperature_w_per_m_k": {"100 K": 0.483, "150 K": 0.632, "200 K": 0.731, "250 K": 0.798, "300 K": 0.845, "400 K": 0.902, "500 K": 0.933, "600 K": 0.952}}, "dielectric_response": {"method": "Perturbation theory in r²SCAN+rVV10 by our DFT code, on a shifted 2×2×2 mesh, with the ions' part from the harmonic modes at Γ. One soft mode can dominate that part in a cell.", "known_error": "These weren't themselves checked against measurements. In 356 oxide cells both constants were a median 2% above those of a method in VASP, whose static constant erred by about 25% against measured oxides. That one was 1.6 to 1.8 times too high for five of nine films with much La or Zr, and only 0.4 to 0.6 of the four highest measured constants, those of Nb₂O₅, SrTa₂O₆, LaLuO₃ and a bismuth borate.", "electronic_dielectric_constant": 3.97, "static_dielectric_constant": 15.1, "mean_born_charges_e": {"Ga": 2.89, "O": -2.16, "Zn": 2.12, "Zr": 5.01}}, "run_times": ["r²SCAN+rVV10 relaxation, perturbation theory with a field and Allen–Feldman sums in our DFT code (99 atoms): 604 s on 16 vCPUs (AMD EPYC)."]}